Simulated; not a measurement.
{"formula": "CaWO4", "space_group": "I4_1/a", "property": "an insulator's quasiparticle gap, as photoemission measures it", "method": {"name": "a repeat of G₀W₀, starting from the crystal as relaxed in r²SCAN", "program": "VASP 6.6.1", "settings": {"start": "r²SCAN"}, "as_run": ["G₀W₀ was repeated only on a coarser k-mesh and with the smaller bases, with no estimate of the repeat's own error. The corrections for finer meshes and for the largest basis are our DFT code's in both results, and are unchecked."], "by_quantity": ["band gap, least direct gap: G₀W₀ from r²SCAN"], "the_first_calculation_in_general": "One step of many-body perturbation theory corrects a starting functional's band edges for screened exchange and correlation. Excitons, phonons and spin–orbit coupling, which usually lower absorption edges, are left out. Started from r²SCAN it averaged 0.1 eV above 24 simple solids' measured gaps, and started from HSE06 0.3, scattering by 0.2. From r²SCAN, shallow filled d levels left gaps too narrow, by 1.4 eV in CuCl and 0.5 in ZnO, probably partly because our basis is incomplete. Our DFT code calculates the quasiparticle levels. Our own scripts extrapolate them in plane waves and k-points, interpolate the corrections onto the crystal's denser bands, and for heavy atoms may estimate spin–orbit coupling from its effect in r²SCAN."}, "notes": ["VASP repeated G₀W₀ from r²SCAN on the ground state's structure, with its own PAW files, on 16 k-points. VASP also repeated the runs that extrapolate the basis, up to a cutoff of 165 eV in the screening, on a coarse mesh. The corrections for finer meshes and higher cutoffs are our DFT code's."], "caution": "Some of these results are doubtful; see the notes after them.", "values": {"band_gap_by_G₀W₀_from_r²SCAN_in_eV": 6.65, "least_direct_gap_by_G₀W₀_from_r²SCAN_in_eV": 6.65, "excess_of_the_least_direct_gap_over_the_band_gap_by_G₀W₀_from_r²SCAN_in_eV": 0}, "structure": {"origin_choice": 2, "cell": {"a": 5.241, "c": 11.345}, "sites": [["Ca", "4a", 0, 0.25, 0.125], ["W", "4b", 0, 0.25, 0.625], ["O", "16f", 0.1539, 0.0086, 0.7109]], "relaxed_in": "r²SCAN", "starting_structure": "a measured one from the Crystallography Open Database"}, "notes_on_the_results": {"notes": ["Band gap by G₀W₀: 6.65 eV with VASP's runs in place of those of our DFT code, against 6.56 from our DFT code alone.", "G₀W₀ was repeated only on a coarser k-mesh and with the smaller bases, with no estimate of the repeat's own error. The corrections for finer meshes and for the largest basis are our DFT code's in both results, and are unchecked."]}, "run_times": {"this_calculation": ["VASP, G₀W₀@r²SCAN quasiparticle energies with their ground state, 4 runs (12 atoms, 16 k-points): from 5.9 min (400 bands, 100 eV screening cutoff) to 13 min (800 bands, 165 eV screening cutoff) on 16 vCPUs (AMD EPYC), summing to 33 min."]}}